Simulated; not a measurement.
{"material": "amorphous SiO₂/largely crystalline HfO₂ with an oxide layer of 75% Ti and 25% Hg", "family": "dipole layers between amorphous silica and largely crystalline hafnia", "design": {"dopant": "Ti", "codopant": "Hg", "share": 25}, "added_cations_1e14_per_cm2": {"Hg": 1.81, "Ti": 5.44}, "method": "Learned potentials made this structure. NEP89 quenched the two films, and PET-MAD relaxed them, and then, with every mass set to 25 u, melted the middle of the stack at 5000 K, held it at 3200 K for 4.5 ps, cooled it to 1400 K in 9 ps and then to 100 K, and relaxed it. r²SCAN at 500 eV (PAW, Γ point, dipole correction) then relaxed it for up to 12 steps, towards 0.12 eV/Å. Atoms tagged 0 stayed where the potentials put them, and those tagged 2 moved as one body. The undoped stacks' and crystalline oxides' values were calculated beforehand in the DFT code, with the same PAW files. A threshold shift is the vacuum step of a blank, which is the same stack with a layer of HfO₂, less this stack's.", "check_against_measurements": "This method missed its check: for six elements, differences between mean shifts were 0.32 V off, where 0.25 was allowed and predicting no change gives 0.44. That supports a large change's direction, and not its size. The other quantities are unchecked. No measured shift was compared for Hg. Measured with Ti alone, in other stacks: about +0.25 V for 1 nm of its oxide (Maeng et al., Applied Physics Letters 96, 082905, 2010).", "limits": "There is no silicon channel, gate metal or fixed charge, and the layer was put at the interface by hand. The potentials have no explicit long-range electrostatics. PET-MAD's energies favour large dipoles more than r²SCAN's do, so it probably exaggerates differences between layers. The slab's free faces can set its gap. The melt's height is fixed by an assumed volume for each oxide, which the added thickness mostly repeats.", "note": "This is one small glass. Its step scatters from glass to glass by 0.6 to 1.2 V, depending on the layer, so only the mean of many is a prediction. A state's shares are as the DFT code divides it among the atoms, and another division would give other shares.", "zero_of_the_shifts": "The blank only adds HfO₂ to HfO₂, which should shift nothing, yet its vacuum step lies 0.26 ± 0.05 V from that of the stack with no layer, for an unknown cause. So the zero of these shifts is unsure by about that much, and those from the blank were mostly more negative than the measured ones.", "threshold_shift_of_all_cells_V": {"mean": -0.39, "standard_error": 0.068, "cells": 112, "mean_from_the_stack_with_no_layer": -0.12}, "r2SCAN": {"vacuum_step_hafnia_less_silica_eV": -1.698, "slab_gap_eV": 3.094, "highest_filled_state_shares": {"O": 0.94, "Si": 0.0, "Hf": 0.06, "Ti": 0.0, "Hg": 0.0}, "lowest_empty_state_shares": {"O": 0.25, "Si": 0.01, "Hf": 0.04, "Ti": 0.69, "Hg": 0.01}, "threshold_shift_V": -0.079, "largest_force_left_eV_per_angstrom": 0.079, "dopants": {"Hg": {"effective_coordination_number": 2.02, "oxygen_bond_angstrom": 2.002, "share_of_its_oxygens_on_Si": 1.0, "share_of_its_oxygens_on_Hf": 0.25}, "Ti": {"effective_coordination_number": 4.71, "oxygen_bond_angstrom": 1.881, "share_of_its_oxygens_on_Si": 0.4, "share_of_its_oxygens_on_Hf": 0.68}}, "Si_O_Si_bridges": 39, "oxygens_on_one_Si": 18, "O_O_bonds": 0}, "structure_from_the_learned_potentials": {"cell_angstrom": [10.5, 10.5, 30.0], "elements": "O O Si O Si Si Si O O O O Si O O O O O O O Si O Si O Si O Si Si O O Si O Si O O O O O Si O O Si O Si Si O O Si O O O O Si Si O O O Si O Si O O O O O O O O Si O Si Si O O O O O Hf O O Hf Hf Hf O O Hf O O O O O Hf O O Hf Hf Hf Hf O O O O O Hf O Hf O O O Hf O O O O O O O Hf Hf Hf Hf Hf O Hf Hf O O O O O O Hf O O Hf O O O Hf O O Hf O O O Ti O Ti O O O O O O O O Hg O O O O Ti Ti Hg Ti Ti O", "tags": "1010111001001001011010101001001001000011101110100000010011100111011000101121211111112112222112121211112112212112222211111121211111112111122111111111111111111111111111", "positions_angstrom": [[3.562, 1.241, 10.281], [4.858, 1.587, 7.95], [4.902, 6.769, 9.845], [4.294, 5.002, 7.029], [0.328, 3.246, 12.081], [3.218, 1.852, 11.746], [2.892, 5.534, 16.534], [9.667, 4.363, 6.433], [8.791, 8.791, 8.576], [10.168, 2.518, 13.346], [9.619, 6.216, 8.096], [8.195, 3.984, 7.054], [4.342, 2.961, 12.065], [8.882, 0.385, 5.482], [7.023, 5.058, 6.698], [9.823, 3.35, 10.799], [2.601, 3.229, 6.217], [3.819, 8.644, 12.588], [7.199, 2.578, 10.68], [2.325, 1.642, 6.318], [10.442, 7.109, 12.962], [7.65, 1.052, 6.328], [5.736, 7.054, 13.371], [9.894, 7.629, 8.833], [5.808, 9.232, 15.812], [5.708, 5.776, 7.285], [1.197, 8.036, 6.557], [4.498, 1.145, 17.643], [0.794, 8.129, 8.154], [0.125, 5.529, 7.002], [5.576, 7.886, 10.819], [8.999, 10.402, 8.582], [2.305, 1.253, 7.921], [7.787, 5.75, 14.349], [0.942, 1.291, 5.575], [7.701, 0.554, 7.88], [5.988, 5.991, 8.873], [3.509, 1.893, 8.828], [6.407, 9.46, 12.844], [8.301, 9.12, 14.945], [2.788, 9.671, 13.298], [0.524, 9.231, 5.704], [5.378, 8.293, 12.384], [7.043, 6.164, 12.992], [3.97, 6.543, 15.938], [8.339, 3.732, 8.65], [7.112, 1.849, 14.481], [3.242, 3.494, 8.837], [4.696, 9.592, 7.394], [5.389, 7.23, 6.624], [7.774, 2.646, 6.275], [4.857, 0.524, 6.692], [4.173, 8.086, 7.301], [8.027, 6.984, 12.014], [3.883, 7.493, 8.795], [3.593, 0.827, 5.709], [8.628, 2.645, 9.912], [6.481, 5.064, 11.946], [9.437, 7.758, 11.932], [1.544, 5.079, 7.662], [6.196, 0.616, 5.794], [0.815, 4.724, 12.65], [3.267, 0.672, 12.828], [10.046, 7.571, 10.436], [0.556, 6.672, 5.936], [9.125, 1.042, 9.794], [4.102, 5.674, 10.692], [10.387, 0.167, 6.062], [2.803, 8.039, 6.441], [2.924, 4.26, 7.432], [7.886, 9.703, 13.49], [10.269, 0.291, 7.672], [5.106, 2.631, 21.069], [6.4, 0.308, 19.136], [6.167, 4.329, 22.695], [10.493, 0.374, 19.756], [1.892, 6.075, 23.671], [5.408, 4.108, 18.778], [0.057, 8.218, 18.005], [1.86, 6.207, 19.789], [0.349, 6.012, 14.513], [4.386, 0.282, 15.837], [3.492, 0.783, 19.934], [8.601, 7.564, 21.725], [9.577, 0.826, 23.449], [7.664, 2.609, 20.13], [9.554, 2.546, 18.434], [6.165, 0.828, 22.702], [8.363, 2.576, 23.796], [3.222, 7.827, 23.633], [7.055, 6.081, 22.076], [7.718, 5.986, 19.964], [3.098, 8.035, 19.936], [1.892, 9.572, 23.675], [4.146, 7.792, 21.77], [7.056, 2.577, 22.077], [1.498, 9.575, 20.158], [8.361, 6.071, 23.792], [8.145, 4.685, 17.747], [2.974, 4.434, 19.922], [2.17, 6.402, 17.753], [10.45, 5.501, 19.582], [9.579, 4.327, 23.436], [0.373, 9.863, 16.143], [3.863, 2.801, 18.819], [3.218, 0.824, 23.622], [0.14, 2.568, 22.733], [9.622, 7.142, 15.71], [7.055, 9.578, 22.08], [8.602, 4.337, 21.678], [2.676, 6.135, 21.782], [8.361, 9.572, 23.802], [0.14, 6.074, 22.736], [0.139, 9.572, 22.744], [6.165, 7.828, 22.703], [0.852, 4.322, 24.509], [4.078, 4.318, 21.764], [4.157, 0.933, 21.86], [4.689, 9.911, 18.95], [8.923, 4.175, 19.617], [6.28, 5.808, 18.533], [1.94, 2.285, 18.014], [9.577, 7.827, 23.445], [0.412, 0.814, 17.749], [3.22, 4.328, 23.621], [3.8, 9.034, 17.209], [0.204, 2.232, 16.143], [2.66, 9.687, 21.842], [8.202, 7.57, 17.693], [6.392, 6.189, 16.556], [1.805, 8.509, 16.724], [5.129, 9.532, 21.102], [0.852, 0.827, 24.518], [8.305, 0.715, 19.505], [1.916, 10.057, 18.26], [6.94, 3.112, 13.515], [1.613, 7.284, 15.206], [1.891, 2.574, 23.669], [0.851, 7.821, 24.516], [5.157, 6.101, 21.083], [9.19, 7.632, 19.575], [8.116, 9.264, 20.162], [8.462, 0.793, 21.706], [2.796, 2.574, 21.899], [2.015, 2.94, 16.242], [0.572, 7.852, 20.468], [6.149, 3.342, 11.943], [2.962, 9.617, 14.916], [1.733, 2.523, 11.615], [8.039, 0.802, 13.659], [9.642, 4.662, 15.705], [3.423, 4.084, 17.127], [5.67, 1.262, 14.772], [2.942, 1.784, 15.403], [7.815, 2.32, 15.868], [0.26, 0.597, 13.303], [8.999, 9.291, 12.341], [1.868, 4.767, 15.458], [8.905, 0.019, 17.63], [1.276, 9.426, 12.846], [9.19, 8.913, 16.604], [9.16, 3.171, 16.629], [2.436, 5.391, 11.633], [8.258, 6.021, 16.147], [5.225, 7.775, 16.587], [5.483, 7.709, 18.484]]}, "structure_after_r2SCAN": {"cell_angstrom": [10.5, 10.5, 30.0], "elements": "O O Si O Si Si Si O O O O Si O O O O O O O Si O Si O Si O Si Si O O Si O Si O O O O O Si O O Si O Si Si O O Si O O O O Si Si O O O Si O Si O O O O O O O O Si O Si Si O O O O O Hf O O Hf Hf Hf O O Hf O O O O O Hf O O Hf Hf Hf Hf O O O O O Hf O Hf O O O Hf O O O O O O O Hf Hf Hf Hf Hf O Hf Hf O O O O O O Hf O O Hf O O O Hf O O Hf O O O Ti O Ti O O O O O O O O Hg O O O O Ti Ti Hg Ti Ti O", "tags": "1010111001001001011010101001001001000011101110100000010011100111011000101121211111112112222112121211112112212112222211111121211111112111122111111111111111111111111111", "positions_angstrom": [[3.591, 1.178, 10.248], [4.858, 1.587, 7.95], [4.874, 6.721, 9.832], [4.294, 5.002, 7.029], [0.309, 3.064, 12.05], [3.185, 1.679, 11.735], [2.839, 5.18, 16.485], [9.667, 4.363, 6.433], [8.791, 8.791, 8.576], [10.113, 2.324, 13.284], [9.619, 6.216, 8.096], [8.195, 3.984, 7.054], [4.268, 2.808, 12.129], [8.882, 0.385, 5.482], [7.023, 5.058, 6.698], [9.798, 3.308, 10.797], [2.601, 3.229, 6.217], [3.79, 8.396, 12.633], [7.17, 2.485, 10.641], [2.325, 1.642, 6.318], [10.414, 6.872, 12.929], [7.65, 1.052, 6.328], [5.777, 6.852, 13.352], [9.894, 7.629, 8.833], [5.658, 8.865, 15.627], [5.708, 5.776, 7.285], [1.197, 8.036, 6.557], [4.455, 0.756, 17.614], [0.794, 8.129, 8.154], [0.125, 5.529, 7.002], [5.564, 7.787, 10.837], [8.999, 10.402, 8.582], [2.305, 1.253, 7.921], [7.863, 5.498, 14.236], [0.942, 1.291, 5.575], [7.701, 0.554, 7.88], [5.988, 5.991, 8.873], [3.509, 1.893, 8.828], [6.363, 9.295, 12.863], [8.192, 8.838, 14.976], [2.718, 9.45, 13.236], [0.524, 9.231, 5.704], [5.359, 8.11, 12.412], [7.07, 5.961, 12.922], [3.941, 6.139, 15.849], [8.339, 3.732, 8.65], [7.042, 1.613, 14.493], [3.242, 3.494, 8.837], [4.696, 9.592, 7.394], [5.389, 7.23, 6.624], [7.774, 2.646, 6.275], [4.857, 0.524, 6.692], [4.173, 8.086, 7.301], [8.028, 6.776, 11.916], [3.883, 7.493, 8.795], [3.593, 0.827, 5.709], [8.607, 2.616, 9.895], [6.441, 4.868, 11.912], [9.428, 7.583, 11.92], [1.544, 5.079, 7.662], [6.196, 0.616, 5.794], [0.86, 4.504, 12.652], [3.236, 0.436, 12.75], [10.062, 7.531, 10.429], [0.556, 6.672, 5.936], [9.136, 1.023, 9.795], [4.062, 5.608, 10.642], [10.387, 0.167, 6.062], [2.803, 8.039, 6.441], [2.924, 4.26, 7.432], [7.833, 9.483, 13.536], [10.269, 0.291, 7.672], [5.043, 2.243, 20.987], [6.346, -0.091, 19.133], [6.115, 3.939, 22.645], [10.459, 0.015, 19.716], [1.84, 5.685, 23.622], [5.377, 3.792, 18.686], [0.006, 7.872, 17.962], [1.826, 5.845, 19.745], [0.305, 5.724, 14.451], [4.309, -0.039, 15.784], [3.406, 0.339, 19.901], [8.556, 7.174, 21.678], [9.525, 0.436, 23.4], [7.625, 2.236, 20.087], [9.543, 2.231, 18.392], [6.113, 0.438, 22.652], [8.311, 2.186, 23.746], [3.169, 7.437, 23.583], [7.003, 5.691, 22.027], [7.659, 5.614, 19.926], [3.081, 7.671, 19.873], [1.84, 9.182, 23.625], [4.097, 7.413, 21.732], [7.003, 2.187, 22.027], [1.484, 9.235, 20.097], [8.309, 5.68, 23.742], [8.127, 4.373, 17.707], [2.936, 4.049, 19.872], [2.141, 6.048, 17.709], [10.415, 5.13, 19.55], [9.527, 3.937, 23.387], [0.298, 9.535, 16.111], [3.852, 2.462, 18.747], [3.165, 0.434, 23.573], [0.088, 2.178, 22.683], [9.596, 6.859, 15.67], [7.003, 9.188, 22.03], [8.552, 3.961, 21.634], [2.621, 5.751, 21.732], [8.308, 9.182, 23.753], [0.087, 5.684, 22.686], [0.087, 9.182, 22.695], [6.112, 7.438, 22.654], [0.8, 3.932, 24.46], [4.027, 3.935, 21.716], [4.101, 0.54, 21.806], [4.635, 9.502, 18.896], [8.877, 3.818, 19.576], [6.281, 5.476, 18.426], [1.915, 1.926, 17.954], [9.525, 7.437, 23.395], [0.371, 0.481, 17.71], [3.167, 3.938, 23.572], [3.743, 8.666, 17.127], [0.15, 1.894, 16.098], [2.623, 9.279, 21.811], [8.158, 7.196, 17.669], [6.385, 5.857, 16.439], [1.74, 8.183, 16.662], [5.089, 9.134, 21.058], [0.8, 0.437, 24.469], [8.251, 0.339, 19.465], [1.866, 9.706, 18.192], [6.866, 2.868, 13.513], [1.606, 6.946, 15.146], [1.839, 2.183, 23.62], [0.799, 7.431, 24.467], [5.099, 5.715, 21.056], [9.165, 7.253, 19.54], [8.094, 8.886, 20.131], [8.407, 0.41, 21.664], [2.74, 2.181, 21.853], [1.953, 2.607, 16.186], [0.552, 7.497, 20.407], [6.092, 3.154, 11.938], [2.818, 9.386, 14.863], [1.685, 2.31, 11.572], [8.022, 0.576, 13.73], [9.618, 4.366, 15.667], [3.368, 3.734, 17.088], [5.622, 0.985, 14.795], [2.9, 1.486, 15.332], [7.733, 2.088, 15.888], [0.201, 0.388, 13.216], [8.957, 9.078, 12.406], [1.79, 4.433, 15.438], [8.858, -0.312, 17.607], [1.225, 9.22, 12.719], [9.14, 8.59, 16.589], [9.137, 2.881, 16.602], [2.44, 5.244, 11.632], [8.242, 5.718, 16.083], [5.156, 7.413, 16.46], [5.441, 7.349, 18.371]]}, "run_times": ["melt and quench of 2 cells with the learned potential PET-MAD, 64 runs (166 atoms): 3,304 to 5,383 s each on 4 vCPUs (AMD EPYC, Intel Xeon).", "r²SCAN relaxation, 123 runs (166 atoms): 114 to 1,283 s each on 16 vCPUs (AMD EPYC, Intel Xeon).", "HSE06 single point, 4 runs (166 atoms): 434 to 530 s each on 16 vCPUs (AMD EPYC)."]}